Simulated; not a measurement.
{"case": "Pd in place of Mo at the interface of MoSi₂(110) on Si(001)", "method": "The results below are calculated by density functional theory, and not measured. Each follows the name of its functional. The learned potential PET-MAD relaxed 221 starting structures. From its lowest, r²SCAN in our DFT code (PAW, 500 eV, Gaussian smearing of 0.1 eV) relaxed 15 to 0.02 eV/Å on a shifted 3×2 k-mesh, and gave the listed sites' values on 6×4. The slab has a dipole correction. Its two ends are held, at the distance that PET-MAD's relaxation or else the clean cell gave, unless r²SCAN's stress across it was over 0.3 GPa and so reset that. HSE06, also in our DFT code, ran on the whole cell at r²SCAN's structures. Its value is its difference from r²SCAN on 3×2, added to r²SCAN's. Taking that on 2×1 instead moves the energies and shifts that are given by up to 0.09 eV. For 2 of HSE06's sites our DFT code warned that a state with a gap or unpaired electrons might lie lower, which wasn't pursued. Band edges are the bulk crystal's in the same functional, placed in the cell by the potential at its atoms. For the lower density, only each region's lowest site, and any undistorted rival of a distorted one, were relaxed again by r²SCAN in a wider cell, with spin where they had it and values on 2×3. The meshes leave a change of under about 0.03 eV between the densities unresolved. A site has spin only where a moment is given. Nothing has spin–orbit coupling.", "check_against_measurements": "This method failed its check against measurements: r²SCAN missed 14 segregation and partition energies at silicides and germanides by 0.46 eV (root mean square), against 0.28 eV for guessing zero, though nearly all of those rest on one study each and about half weren't at equilibrium. Its shifts at the lowest site missed 22 measured changes in the effective barrier, mostly at unknown densities of dopant, by 0.26 eV, against 0.29 eV for guessing no change, and had the right sign for only 11 of the 15 that were 0.1 eV or more. No measurement tested the segregation energy from the semiconductor's interior, which site is lowest, the barriers themselves, or any value in HSE06 or at the lower density.", "numerical_checks": "In 24 cases at contacts, r²SCAN single points in VASP came within 0.08 eV of our DFT code's for one segregation energy each and any shift, and a finer k-mesh moved those by up to 0.04 eV. A longer search found no lower site for that energy but for a form of Se in Si that only a dense sheet can take. A slab thinner by a fifth moved four dopants' energies at one contact by up to 0.07 eV from the semiconductor's interior and 0.13 eV from the metal's.", "limits": "This is one ordered interface at 0 K, with one dopant atom in each cell. It has no steps, dislocations, vacancies, clusters or second phases, which can dominate a real sample, and nothing tests whether so much of the dopant would dissolve.", "interface": "Calculated figures here are r²SCAN's, unless another method is named. MoSi₂ (C11b, space group I4/mmm, with a = 3.20 and c = 7.82 Å before straining) is laid with its (110) face on Si(001), and its [1 −1 1] direction along the semiconductor's [1 1 0]. The semiconductor has r²SCAN's own lattice, and the contact is strained to fit it, by +2.3% along that direction and −1.8% across it. This orientation was picked because it fits a small cell, and needn't be the one in which a real film grows. The Si ends in a plane of 6 Si, with 2 bonds between those atoms. The next plane has 2 Si, and the one over it 10 Si and 5 Mo. At the interface, 2 Si lie off the contact's own sites, and are counted with it. The bonds from the semiconductor to the contact, up to 1.2 times the sum of the covalent radii, are 8 Si–Si of 2.41 to 2.62 Å and 6 Si–Mo of 2.50 to 2.71 Å. The slab has 29 Å of the semiconductor under 15 Å of the contact. The contact's far face is held on the strained crystal's sites, and is bare. Hydrogen closes every bond of the semiconductor's far face. The learned potential PET-MAD searched over where each crystal ends and how the two lie, with single atoms of Mo and Si added or removed, and r²SCAN relaxed 10 of its lowest structures. The lowest of those was taken. Short anneals with that potential then found no lower arrangement of the same atoms, and in r²SCAN another is only 0.15 eV higher. The search may have missed a lower structure, and kept only abrupt ones, so any mixing or further reaction of the two crystals is left out. The structure wasn't compared with a measured one.", "definitions": "The segregation energy is that of the cell with Pd on the lowest site found at the interface, less that with it on the lowest found in one side's interior, both in place of Mo. It is negative where the dopant prefers the interface, which reaches from about 3.7 Å under the boundary to 3.2 Å over it. The boundary is the height at which Si, below, meets MoSi₂. The energies in sites count from that lowest site at the interface. Every cell is neutral and has one dopant, so in an interior too the dopants form a sheet. Its carriers can pass to the other side, 1 to 2 nm away, so that reference isn't a bulk crystal's at a set Fermi level. The shift is the doped cell's barrier for electrons less the clean cell's, from the electrostatic potential at the deep atoms of each side, so that it includes any band bending in the first 1 to 2 nm. The barrier for holes changes by as much the other way. A barrier lies between the Fermi level and a band edge of bulk Si, and is negative where the Fermi level is in that band. Pd was also tried in place of Si or as an interstitial, with DFT only where the potential put that near the lowest. Sites that replace different atoms are compared at the chemical potentials that the crystals Si and MoSi₂ set.", "warnings": ["Some of these results are doubtful; see the notes after them."], "dopant_density_in_1e14_per_cm2": 1.12, "segregation_energy_eV": {"from the interior of MoSi₂": {"r2SCAN": -1.4, "HSE06": -1.52}}, "electron_barrier_shift_eV": {"r2SCAN": 0.04, "HSE06": 0.05}, "lowest_site_at_the_interface": {"relaxed_in": "r2SCAN", "place": "the second atomic layer of MoSi₂", "sort": "in place of Mo", "height_over_the_boundary_A": 2.3, "neighbours": "8 Si at 2.46 to 2.92 Å and 2 Mo at 2.99 to 3.06 Å", "replaces_atom": 146}, "barriers_eV": {"r2SCAN": {"clean": {"for electrons": 0.61, "for holes": 0.17}, "doped": {"for electrons": 0.65, "for holes": 0.13}}, "HSE06": {"clean": {"for electrons": 0.82, "for holes": 0.33}, "doped": {"for electrons": 0.87, "for holes": 0.28}}}, "at_a_lower_density_in_r2SCAN": {"dopant_density_in_1e14_per_cm2": 0.56, "segregation_energy_eV": {"from the interior of MoSi₂": -1.44}, "electron_barrier_shift_eV": 0.01, "neighbours_at_the_interface": "8 Si at 2.48 to 2.92 Å and 2 Mo at 3.01 to 3.05 Å"}, "over_all_sorts_of_site_in_r2SCAN": {"lowest_sort": {"at the interface": "as an interstitial", "inside Si": "as an interstitial", "inside MoSi₂": "in place of Mo"}, "segregation_energy_eV": {"from the interior of Si": -1.95, "from the interior of MoSi₂": -2.2}, "electron_barrier_shift_eV": -0.05}, "sites": [{"relaxed_in": "r2SCAN", "place": "the interior of Si", "sort": "as an interstitial", "height_over_the_boundary_A": -12.5, "neighbours": "10 Si at 2.45 to 2.80 Å", "counts_as_the_interface": false, "energy_eV": {"r2SCAN": 1.15}}, {"relaxed_in": "r2SCAN", "place": "the interface", "sort": "as an interstitial", "height_over_the_boundary_A": 0.0, "neighbours": "7 Si at 2.40 to 3.02 Å and 2 Mo at 3.00 to 3.20 Å", "counts_as_the_interface": true, "energy_eV": {"r2SCAN": -0.8, "HSE06": -0.71}, "electron_barrier_shift_eV": {"r2SCAN": -0.05, "HSE06": -0.06}}, {"relaxed_in": "r2SCAN", "place": "the first atomic layer of MoSi₂", "sort": "in place of Si", "height_over_the_boundary_A": 0.0, "neighbours": "7 Si at 2.38 to 2.97 Å and 2 Mo at 2.98 to 3.05 Å", "replaces_atom": 191, "counts_as_the_interface": true, "energy_eV": {"r2SCAN": -0.68}, "electron_barrier_shift_eV": {"r2SCAN": -0.16}}, {"relaxed_in": "r2SCAN", "place": "the second atomic layer of MoSi₂", "sort": "in place of Mo", "height_over_the_boundary_A": 2.1, "neighbours": "9 Si at 2.53 to 2.77 Å and 2 Mo at 3.12 to 3.13 Å", "replaces_atom": 182, "counts_as_the_interface": true, "energy_eV": {"r2SCAN": 0.41}, "electron_barrier_shift_eV": {"r2SCAN": -0.18}}, {"relaxed_in": "r2SCAN", "place": "the second atomic layer of MoSi₂", "sort": "in place of Mo", "height_over_the_boundary_A": 2.1, "neighbours": "9 Si at 2.47 to 2.99 Å and 2 Mo at 3.10 to 3.17 Å", "replaces_atom": 173, "counts_as_the_interface": true, "energy_eV": {"r2SCAN": 0.05, "HSE06": -0.03}, "electron_barrier_shift_eV": {"r2SCAN": -0.08, "HSE06": -0.1}}, {"relaxed_in": "r2SCAN", "place": "the second atomic layer of MoSi₂", "sort": "in place of Mo", "height_over_the_boundary_A": 2.2, "neighbours": "10 Si at 2.50 to 3.05 Å and 2 Mo at 3.04 to 3.09 Å", "replaces_atom": 155, "counts_as_the_interface": true, "energy_eV": {"r2SCAN": 0.48}, "electron_barrier_shift_eV": {"r2SCAN": -0.12}}, {"relaxed_in": "r2SCAN", "place": "the second atomic layer of MoSi₂", "sort": "in place of Mo", "height_over_the_boundary_A": 2.3, "neighbours": "8 Si at 2.46 to 2.92 Å and 2 Mo at 2.99 to 3.06 Å", "replaces_atom": 146, "counts_as_the_interface": true, "energy_eV": {"r2SCAN": 0.0, "HSE06": 0.0}, "electron_barrier_shift_eV": {"r2SCAN": 0.04, "HSE06": 0.05}}, {"relaxed_in": "r2SCAN", "place": "the interior of MoSi₂", "sort": "in place of Mo", "height_over_the_boundary_A": 8.7, "neighbours": "10 Si at 2.57 to 2.74 Å and 4 Mo at 3.15 to 3.26 Å", "replaces_atom": 193, "counts_as_the_interface": false, "energy_eV": {"r2SCAN": 1.4, "HSE06": 1.52}}], "change_in_an_electrons_potential_energy": {"about": "In r²SCAN, with the dopant on that lowest site: the median over the other atoms in slices of 4 Å, against the deep atoms of Si.", "height_over_the_boundary_A": [-29, -26, -22, -18, -14, -10, -6, -2, 2, 5, 10, 14], "eV": [0.0, 0.0, 0.0, 0.0, 0.0, 0.0, 0.0, -0.02, -0.11, -0.05, -0.05, -0.04]}, "structures": {"about": "Cartesian positions in Å, both relaxed in r²SCAN. The doped one has the lowest site at the interface, and began from PET-MAD's relaxed structure. Atoms count from 1.", "cell": [[-7.6993, 0.0, 0.0], [-3.8496, -11.5489, 0.0], [0.0, 0.0, 58.7172]], "boundary_z": 36.64, "held_atoms": [1, 2, 9, 10, 17, 18, 25, 26, 33, 34, 41, 42, 49, 50, 51, 52, 53, 54, 55, 56, 57, 58, 59, 60, 198, 199, 200, 201, 202, 203, 210, 211, 212, 213, 214, 215, 222, 223, 224, 225, 226, 227, 234, 235, 236, 237, 238, 239, 246, 247, 248, 249, 250, 251], "clean": ["Si -3.856 -9.312 7.873", "Si -5.780 -1.961 9.158", "Si -5.780 -0.032 10.518", "Si -3.855 -3.843 11.878", "Si -3.855 -1.918 13.239", "Si -1.930 -5.771 14.599", "Si -1.930 -3.846 15.961", "Si -7.704 -7.695 17.320", "Si -3.856 -5.462 7.873", "Si -9.630 -9.660 9.159", "Si -9.630 -7.731 10.518", "Si -7.705 -11.543 11.878", "Si -7.705 -9.618 13.238", "Si -1.930 -1.921 14.600", "Si -5.779 -11.545 15.961", "Si -7.704 -3.846 17.322", "Si -7.705 -9.312 7.873", "Si -1.931 -1.961 9.158", "Si -1.931 -0.032 10.518", "Si -7.705 -3.843 11.878", "Si -7.705 -1.918 13.239", "Si -5.780 -5.771 14.599", "Si -5.780 -3.846 15.961", "Si -3.855 -7.696 17.321", "Si -7.705 -5.462 7.873", "Si -5.781 -9.660 9.159", "Si -5.780 -7.731 10.518", "Si -3.855 -11.543 11.878", "Si -3.855 -9.618 13.238", "Si -5.780 -1.921 14.600", "Si -9.629 -11.545 15.961", "Si -3.855 -3.846 17.322", "Si -7.705 -1.613 7.873", "Si -5.780 -5.810 9.159", "Si -5.780 -3.881 10.518", "Si -3.855 -7.693 11.878", "Si -3.855 -5.768 13.238", "Si -9.629 -9.621 14.599", "Si -9.630 -7.696 15.960", "Si -7.704 -11.544 17.322", "Si -3.856 -1.613 7.873", "Si -9.630 -5.810 9.159", "Si -1.930 -3.881 10.518", "Si -7.705 -7.693 11.878", "Si -7.705 -5.768 13.238", "Si -5.780 -9.621 14.599", "Si -5.780 -7.696 15.959", "Si -3.854 -11.544 17.322", "H -3.856 -7.839 7.670", "H -3.856 -9.879 6.500", "H -3.855 -6.029 6.500", "H -3.856 -3.989 7.670", "H -7.705 -7.839 7.670", "H -7.705 -9.879 6.500", "H -7.705 -3.989 7.671", "H -7.705 -6.029 6.500", "H -7.705 -0.140 7.669", "H -7.705 -2.180 6.500", "H -3.856 -0.140 7.670", "H -3.856 -2.179 6.500", "Si -7.704 -5.772 18.683", "Si -5.779 -9.619 20.045", "Si -5.778 -7.695 21.409", "Si -3.854 -11.541 22.764", "Si -3.854 -9.621 24.134", "Si -5.785 -1.925 25.479", "Si -5.780 -0.010 26.845", "Si -3.849 -3.821 28.200", "Si -7.704 -1.921 18.682", "Si -5.779 -5.772 20.044", "Si -5.779 -3.847 21.402", "Si -3.854 -7.694 22.774", "Si -3.852 -5.767 24.134", "Si -9.625 -9.623 25.494", "Si -9.617 -7.693 26.849", "Si -3.863 -0.011 28.216", "Si -3.855 -5.772 18.683", "Si -9.629 -9.618 20.045", "Si -9.629 -7.695 21.410", "Si -7.705 -11.545 22.766", "Si -7.702 -9.623 24.131", "Si -1.932 -1.921 25.478", "Si -1.936 -0.008 26.852", "Si -7.713 -3.837 28.231", "Si -3.854 -1.920 18.682", "Si -1.930 -5.773 20.044", "Si -1.930 -3.847 21.402", "Si -7.702 -7.695 22.771", "Si -7.700 -5.766 24.128", "Si -5.780 -9.624 25.497", "Si -5.778 -7.690 26.848", "Si -0.005 -0.020 28.202", "Si -7.704 -9.618 18.683", "Si -1.929 -1.920 20.044", "Si -5.780 -11.544 21.404", "Si -7.704 -3.845 22.762", "Si -7.707 -1.919 24.118", "Si -5.779 -5.762 25.495", "Si -5.787 -3.834 26.859", "Si -3.848 -7.688 28.197", "Si -3.854 -9.619 18.683", "Si -5.779 -1.920 20.044", "Si -9.629 -11.543 21.404", "Si -3.854 -3.849 22.763", "Si -3.858 -1.925 24.121", "Si -1.922 -5.766 25.491", "Si -1.924 -3.835 26.847", "Si -7.695 -7.692 28.221", "Si -3.836 -1.923 29.603", "Si -1.973 -5.756 30.933", "Si -1.922 -3.853 32.334", "Si -7.795 -7.653 33.459", "Si -7.775 -5.882 34.981", "Si -6.288 -8.710 36.560", "Si -7.705 -9.632 29.564", "Si -1.915 -1.905 30.991", "Si -5.693 -11.505 32.349", "Si -7.692 -3.898 33.704", "Si -7.542 -2.010 35.078", "Si -5.976 -6.318 36.410", "Si -7.694 -1.919 29.611", "Si -5.763 -5.743 30.910", "Si -5.752 -3.871 32.350", "Si -4.010 -7.735 33.654", "Si -3.949 -5.806 35.091", "Si -9.625 -8.876 36.279", "Si -3.852 -9.633 29.526", "Si -5.756 -1.939 30.973", "Si -9.564 -11.528 32.285", "Si -3.821 -3.825 33.734", "Si -3.722 -1.792 35.027", "Si -9.705 -6.485 36.242", "Si -3.859 -5.746 29.537", "Si -9.650 -9.627 30.901", "Si -9.777 -7.708 32.252", "Si -7.647 -11.451 33.667", "Si -7.757 -9.443 34.928", "Si -1.781 -1.751 36.389", "Si -7.719 -5.766 29.590", "Si -5.757 -9.648 30.892", "Si -5.836 -7.704 32.189", "Si -7.574 -0.044 33.706", "Si -3.810 -9.670 35.106", "Si -5.587 -1.819 36.459", "Si -7.582 -3.050 38.649", "Mo -10.034 -7.574 38.612", "Si -8.727 -5.231 38.451", "Si -1.766 -1.847 40.937", "Mo -4.283 -6.435 40.936", "Si -3.026 -4.115 40.914", "Si -3.675 -0.670 43.191", "Mo -6.232 -5.285 43.190", "Si -4.949 -2.950 43.187", "Si -3.536 -5.362 38.739", "Mo -6.191 -9.890 38.767", "Si -4.864 -7.569 38.569", "Si -5.599 -4.145 40.949", "Mo -8.162 -8.740 40.895", "Si -6.857 -6.423 40.871", "Si -7.522 -2.990 43.167", "Mo -10.075 -7.588 43.182", "Si -8.795 -5.267 43.167", "Si -3.630 -9.902 38.716", "Mo -2.417 -2.957 38.682", "Si -1.130 -0.745 38.779", "Si -5.584 -8.735 40.898", "Mo -4.311 -1.810 40.958", "Si -6.887 -11.038 40.931", "Si -7.519 -7.608 43.149", "Mo -6.235 -0.658 43.192", "Si -8.792 -9.876 43.158", "Si -7.470 -7.570 38.577", "Mo -6.272 -0.667 38.702", "Si -8.763 -9.938 38.477", "Si -9.408 -6.447 40.850", "Mo -4.311 -11.044 40.942", "Si -3.007 -8.715 40.914", "Si -3.665 -5.300 43.170", "Mo -6.231 -9.895 43.188", "Si -4.942 -7.570 43.176", "Si -3.705 -0.643 38.687", "Mo -6.192 -5.267 38.728", "Si -5.084 -2.856 38.810", "Si -9.449 -11.054 40.876", "Mo -8.165 -4.115 40.942", "Si -6.892 -1.793 40.904", "Si -3.665 -9.913 43.171", "Mo -2.387 -2.968 43.197", "Si -1.095 -0.643 43.184", "Si -4.937 -10.931 36.826", "Si -4.473 -4.067 36.985", "Si -9.444 -11.068 45.432", "Mo -8.157 -4.126 45.445", "Si -6.870 -1.796 45.433", "Si -3.668 -9.914 47.696", "Mo -2.382 -2.969 47.702", "Si -1.094 -0.642 47.696", "Si -5.594 -8.762 49.956", "Mo -4.307 -1.814 49.956", "Si -6.870 -11.035 49.956", "Si -7.518 -7.607 52.217", "Mo -6.231 -0.659 52.217", "Si -8.794 -9.880 52.217", "Si -1.745 -1.833 45.438", "Mo -4.306 -6.435 45.447", "Si -3.021 -4.109 45.437", "Si -3.670 -0.676 47.697", "Mo -6.232 -5.280 47.701", "Si -4.945 -2.953 47.697", "Si -9.443 -11.072 49.956", "Mo -8.156 -4.124 49.956", "Si -6.870 -1.796 49.956", "Si -3.668 -9.917 52.217", "Mo -2.382 -2.969 52.217", "Si -1.095 -0.641 52.217", "Si -9.442 -6.452 45.432", "Mo -4.308 -11.051 45.446", "Si -3.017 -8.724 45.429", "Si -3.669 -5.297 47.697", "Mo -6.232 -9.898 47.702", "Si -4.944 -7.572 47.696", "Si -5.594 -4.143 49.956", "Mo -8.156 -8.744 49.956", "Si -6.870 -6.415 49.956", "Si -7.518 -2.988 52.217", "Mo -10.081 -7.589 52.217", "Si -8.794 -5.261 52.217", "Si -5.596 -4.145 45.436", "Mo -8.155 -8.744 45.442", "Si -6.871 -6.419 45.432", "Si -7.519 -2.987 47.696", "Mo -10.081 -7.589 47.701", "Si -8.794 -5.263 47.695", "Si -1.744 -1.833 49.956", "Mo -4.307 -6.434 49.956", "Si -3.020 -4.106 49.956", "Si -3.668 -0.678 52.217", "Mo -6.231 -5.279 52.217", "Si -4.944 -2.951 52.217", "Si -5.593 -8.759 45.435", "Mo -4.308 -1.815 45.451", "Si -6.869 -11.033 45.438", "Si -7.519 -7.606 47.695", "Mo -6.232 -0.659 47.701", "Si -8.794 -9.881 47.695", "Si -9.443 -6.452 49.956", "Mo -4.307 -11.053 49.956", "Si -3.020 -8.725 49.956", "Si -3.668 -5.297 52.217", "Mo -6.231 -9.899 52.217", "Si -4.944 -7.570 52.217"], "doped": ["Si -3.856 -9.312 7.808", "Si -5.780 -1.961 9.093", "Si -5.767 -0.033 10.450", "Si -3.839 -3.848 11.809", "Si -3.828 -1.924 13.168", "Si -1.900 -5.780 14.527", "Si -1.890 -3.856 15.887", "Si -7.660 -7.709 17.244", "Si -3.856 -5.462 7.808", "Si -9.630 -9.660 9.093", "Si -9.617 -7.732 10.450", "Si -7.688 -11.548 11.809", "Si -7.678 -9.624 13.167", "Si -1.900 -1.930 14.528", "Si -5.739 -11.555 15.887", "Si -7.660 -3.859 17.247", "Si -7.705 -9.312 7.808", "Si -1.931 -1.961 9.093", "Si -1.917 -0.033 10.450", "Si -7.688 -3.848 11.809", "Si -7.678 -1.924 13.168", "Si -5.750 -5.780 14.527", "Si -5.739 -3.856 15.887", "Si -3.811 -7.709 17.245", "Si -7.705 -5.462 7.808", "Si -5.781 -9.660 9.093", "Si -5.767 -7.732 10.450", "Si -3.839 -11.548 11.809", "Si -3.828 -9.624 13.167", "Si -5.750 -1.930 14.528", "Si -9.589 -11.555 15.887", "Si -3.811 -3.859 17.247", "Si -7.705 -1.613 7.807", "Si -5.780 -5.810 9.093", "Si -5.767 -3.882 10.451", "Si -3.839 -7.698 11.809", "Si -3.828 -5.774 13.167", "Si -9.599 -9.630 14.527", "Si -9.589 -7.706 15.885", "Si -7.660 -11.557 17.247", "Si -3.856 -1.613 7.808", "Si -9.630 -5.810 9.093", "Si -1.917 -3.882 10.451", "Si -7.688 -7.698 11.809", "Si -7.678 -5.774 13.168", "Si -5.750 -9.630 14.526", "Si -5.739 -7.706 15.885", "Si -3.810 -11.558 17.247", "H -3.856 -7.839 7.605", "H -3.856 -9.879 6.435", "H -3.855 -6.029 6.435", "H -3.856 -3.989 7.605", "H -7.705 -7.839 7.605", "H -7.705 -9.879 6.435", "H -7.705 -3.989 7.605", "H -7.705 -6.029 6.435", "H -7.705 -0.140 7.604", "H -7.705 -2.180 6.435", "H -3.856 -0.140 7.605", "H -3.856 -2.179 6.435", "Si -7.650 -5.787 18.604", "Si -5.722 -9.637 19.966", "Si -5.711 -7.714 21.327", "Si -3.783 -11.561 22.683", "Si -3.772 -9.641 24.050", "Si -5.697 -1.955 25.390", "Si -5.680 -0.040 26.750", "Si -3.749 -3.847 28.108", "Si -7.650 -1.935 18.606", "Si -5.722 -5.790 19.964", "Si -5.711 -3.866 21.322", "Si -3.783 -7.716 22.690", "Si -3.771 -5.792 24.050", "Si -9.541 -9.648 25.410", "Si -9.525 -7.720 26.768", "Si -3.760 -0.033 28.120", "Si -3.801 -5.786 18.605", "Si -9.571 -9.636 19.966", "Si -9.561 -7.713 21.328", "Si -7.633 -11.568 22.685", "Si -7.622 -9.645 24.047", "Si -1.845 -1.948 25.391", "Si -1.838 -0.034 26.759", "Si -7.612 -3.876 28.144", "Si -3.800 -1.935 18.605", "Si -1.872 -5.791 19.964", "Si -1.861 -3.867 21.320", "Si -7.631 -7.717 22.688", "Si -7.620 -5.790 24.044", "Si -5.695 -9.647 25.410", "Si -5.688 -7.717 26.766", "Si 0.099 -0.062 28.103", "Si -7.650 -9.633 18.605", "Si -1.872 -1.938 19.965", "Si -5.712 -11.562 21.324", "Si -7.633 -3.868 22.679", "Si -7.624 -1.942 24.033", "Si -5.695 -5.790 25.410", "Si -5.692 -3.864 26.771", "Si -3.754 -7.718 28.113", "Si -3.800 -9.634 18.606", "Si -5.721 -1.938 19.965", "Si -9.560 -11.562 21.324", "Si -3.782 -3.873 22.680", "Si -3.774 -1.951 24.035", "Si -1.838 -5.794 25.407", "Si -1.826 -3.864 26.759", "Si -7.602 -7.721 28.144", "Si -3.723 -1.942 29.501", "Si -1.875 -5.788 30.854", "Si -1.833 -3.880 32.253", "Si -7.610 -7.707 33.284", "Si -7.569 -5.907 34.722", "Si -6.418 -8.661 36.562", "Si -7.598 -9.665 29.483", "Si -1.806 -1.946 30.893", "Si -5.568 -11.559 32.255", "Si -7.573 -3.881 33.572", "Si -7.493 -2.037 35.019", "Si -5.879 -6.319 36.335", "Si -7.585 -1.959 29.517", "Si -5.647 -5.769 30.827", "Si -5.625 -3.876 32.251", "Si -3.874 -7.784 33.609", "Si -3.819 -5.849 35.049", "Si -9.409 -8.896 36.146", "Si -3.736 -9.679 29.422", "Si -5.638 -1.961 30.866", "Si -9.460 -11.567 32.198", "Si -3.723 -3.861 33.679", "Si -3.677 -1.826 34.973", "Si -9.437 -6.438 36.015", "Si -3.753 -5.770 29.447", "Si -9.547 -9.664 30.814", "Si -9.651 -7.746 32.168", "Si -7.528 -11.525 33.557", "Si -7.612 -9.492 34.738", "Si -1.741 -1.754 36.334", "Si -7.615 -5.798 29.516", "Si -5.630 -9.704 30.790", "Si -5.644 -7.758 32.070", "Si -7.462 -0.084 33.638", "Si -3.657 -9.726 35.058", "Si -5.550 -1.867 36.411", "Si -7.584 -3.066 38.677", "Pd -10.122 -7.617 38.898", "Si -8.760 -5.206 37.958", "Si -1.777 -1.830 40.911", "Mo -4.329 -6.408 40.962", "Si -3.032 -4.099 40.901", "Si -3.690 -0.663 43.179", "Mo -6.248 -5.280 43.195", "Si -4.965 -2.938 43.181", "Si -3.484 -5.351 38.787", "Mo -6.221 -9.878 38.745", "Si -4.910 -7.566 38.605", "Si -5.620 -4.137 40.934", "Mo -8.194 -8.721 40.902", "Si -6.907 -6.393 40.874", "Si -7.538 -2.979 43.149", "Mo -10.098 -7.579 43.194", "Si -8.807 -5.243 43.202", "Si -3.674 -9.964 38.685", "Mo -2.401 -2.954 38.656", "Si -1.129 -0.729 38.714", "Si -5.608 -8.718 40.900", "Mo -4.322 -1.797 40.939", "Si -6.916 -11.019 40.916", "Si -7.539 -7.601 43.145", "Mo -6.251 -0.647 43.187", "Si -8.812 -9.874 43.169", "Si -7.520 -7.547 38.656", "Mo -6.272 -0.679 38.679", "Si -8.814 -9.953 38.250", "Si -9.447 -6.406 40.975", "Mo -4.325 -11.024 40.922", "Si -3.045 -8.744 40.999", "Si -3.687 -5.280 43.178", "Mo -6.252 -9.890 43.184", "Si -4.969 -7.565 43.188", "Si -3.700 -0.637 38.690", "Mo -6.232 -5.288 38.702", "Si -5.081 -2.870 38.787", "Si -9.463 -11.048 40.849", "Mo -8.179 -4.086 40.969", "Si -6.903 -1.782 40.897", "Si -3.691 -9.920 43.188", "Mo -2.407 -2.953 43.198", "Si -1.114 -0.636 43.176", "Si -5.024 -10.870 36.725", "Si -4.466 -4.119 36.983", "Si -9.457 -11.065 45.434", "Mo -8.170 -4.118 45.449", "Si -6.883 -1.791 45.429", "Si -3.676 -9.913 47.699", "Mo -2.388 -2.966 47.703", "Si -1.102 -0.640 47.698", "Si -5.594 -8.762 49.956", "Mo -4.307 -1.814 49.956", "Si -6.870 -11.035 49.956", "Si -7.518 -7.607 52.217", "Mo -6.231 -0.659 52.217", "Si -8.794 -9.880 52.217", "Si -1.758 -1.826 45.436", "Mo -4.320 -6.431 45.452", "Si -3.035 -4.100 45.437", "Si -3.677 -0.673 47.697", "Mo -6.239 -5.276 47.702", "Si -4.952 -2.949 47.696", "Si -9.443 -11.072 49.956", "Mo -8.156 -4.124 49.956", "Si -6.870 -1.796 49.956", "Si -3.668 -9.917 52.217", "Mo -2.382 -2.969 52.217", "Si -1.095 -0.641 52.217", "Si -9.456 -6.448 45.445", "Mo -4.322 -11.047 45.446", "Si -3.032 -8.719 45.443", "Si -3.676 -5.293 47.699", "Mo -6.238 -9.896 47.703", "Si -4.952 -7.569 47.697", "Si -5.594 -4.143 49.956", "Mo -8.156 -8.744 49.956", "Si -6.870 -6.415 49.956", "Si -7.518 -2.988 52.217", "Mo -10.081 -7.589 52.217", "Si -8.794 -5.260 52.217", "Si -5.609 -4.137 45.435", "Mo -8.171 -8.740 45.446", "Si -6.884 -6.414 45.432", "Si -7.525 -2.982 47.699", "Mo -10.088 -7.586 47.704", "Si -8.800 -5.258 47.697", "Si -1.744 -1.833 49.956", "Mo -4.307 -6.434 49.956", "Si -3.020 -4.106 49.956", "Si -3.668 -0.678 52.217", "Mo -6.231 -5.279 52.217", "Si -4.944 -2.951 52.217", "Si -5.609 -8.754 45.437", "Mo -4.322 -1.808 45.450", "Si -6.884 -11.030 45.435", "Si -7.526 -7.603 47.697", "Mo -6.239 -0.656 47.702", "Si -8.801 -9.879 47.695", "Si -9.443 -6.452 49.956", "Mo -4.307 -11.053 49.956", "Si -3.020 -8.725 49.956", "Si -3.668 -5.297 52.217", "Mo -6.231 -9.898 52.217", "Si -4.944 -7.570 52.217"]}, "notes_on_the_results": {"warnings": ["At the interface r²SCAN puts Pd 0.80 eV lower as an interstitial, so the main values aren't those of its lowest site.", "In r²SCAN a site in the second atomic layer of MoSi₂ is only 0.05 eV over the interface's lowest and gives a shift of −0.08 eV, so the shift hangs on which is taken."]}, "run_times": ["r²SCAN relaxation in our DFT code, 18 runs (251 to 252 atoms): 386 to 824 s each on 16 vCPUs (AMD EPYC, Intel Xeon).", "search of the dopant's sites with the learned potential PET-MAD (251 atoms): 890 s on 16 vCPUs (Intel Xeon).", "r²SCAN single point in our DFT code, 13 runs (2 to 252 atoms): 3 to 394 s each on 16 vCPUs (AMD EPYC).", "r²SCAN single point in our DFT code, 12 runs (251 to 502 atoms): 242 to 571 s each on 32 vCPUs (AMD EPYC).", "HSE06 single point in our DFT code, 10 runs (251 to 252 atoms): 138 to 563 s each on 32 vCPUs (AMD EPYC).", "HSE06 single point in our DFT code (2 atoms): 7 s on 16 vCPUs (AMD EPYC).", "HSE06 single point in our DFT code (3 atoms): 37 s on 16 vCPUs (AMD EPYC).", "r²SCAN relaxation in our DFT code, 3 runs (502 atoms): 746 to 1,082 s each on 32 vCPUs (AMD EPYC).", "r²SCAN band edges of a bulk crystal in our DFT code, 2 runs (2 atoms): 5 s each on 16 vCPUs (AMD EPYC).", "HSE06 band edges of a bulk crystal in our DFT code (2 atoms): 7 s on 16 vCPUs (AMD EPYC)."]}